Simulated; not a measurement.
{"formula": "ZnGeN2", "space_group": "Pna2_1", "property": "shifts of the vibrations at Γ with pressure", "method": {"name": "harmonic modes at Γ, from force constants by perturbation theory in r²SCAN, in cells with 2% less and more volume, with the shape and atoms relaxed", "program": "The DFT code, with our own scripts for the modes and their slopes", "known_error": "In our tests on 14 insulators without moments, half of 62 measured slopes, all under 10 cm⁻¹ per GPa, were met within 0.4, and nine in ten within 1.1."}, "notes": ["A Grüneisen parameter is −d ln ν/d ln V, and a slope is that times the frequency over the bulk modulus, both at zero pressure and 0 K.", "In our tests, two codes' Grüneisen parameters differed by up to 0.15 for lines above 170 cm⁻¹, and mostly by up to 0.4 for those from 90 to 150, and none under 90 was compared. For a line near 90 cm⁻¹ that pressure softens fast, they were −5.9 and −4.4.", "Polar modes are taken at their transverse frequencies.", "The remaining notes are on the crystal's structure and ground state.", "The gap in r²SCAN is typically 20 to 30% too narrow, by our tests."], "structure": {"cell": {"a": 5.447, "b": 6.425, "c": 5.188}, "sites": [["Zn", "4a", 0.0837, 0.1246, 0], ["Ge", "4a", 0.0767, 0.6254, 0.0008], ["N", "4a", 0.0661, 0.61, 0.3595], ["N", "4a", 0.0979, 0.1403, 0.3929]], "relaxed_in": "r²SCAN", "starting_structure": "a measured one from the Crystallography Open Database"}, "values": {"highest_mode_slope_cm-1_per_GPa": 4.8, "highest_mode_gruneisen_parameter": 1.14, "least_gruneisen_parameter_of_modes_from_50_cm-1": -0.1, "modes": [{"frequency_cm-1": 131, "symmetry": "A2", "allowed_in": "Raman", "gruneisen_parameter": -0.1, "slope_cm-1_per_GPa": -0.1, "kinetic_energy_and_motion": "Zn 65%, Ge 25%"}, {"frequency_cm-1": 132, "symmetry": "A1", "allowed_in": "Raman and infrared", "gruneisen_parameter": 0.1, "slope_cm-1_per_GPa": 0.0, "kinetic_energy_and_motion": "Zn 73%, Ge 19%"}, {"frequency_cm-1": 132, "symmetry": "B1", "allowed_in": "Raman and infrared", "gruneisen_parameter": -0.1, "slope_cm-1_per_GPa": -0.1, "kinetic_energy_and_motion": "Zn 63%, Ge 26%"}, {"frequency_cm-1": 158, "symmetry": "A2", "allowed_in": "Raman", "gruneisen_parameter": 1.1, "slope_cm-1_per_GPa": 1.0, "kinetic_energy_and_motion": "Zn 93%"}, {"frequency_cm-1": 163, "symmetry": "B1", "allowed_in": "Raman and infrared", "gruneisen_parameter": 0.8, "slope_cm-1_per_GPa": 0.7, "kinetic_energy_and_motion": "Zn 76%, Ge 19%"}, {"frequency_cm-1": 165, "symmetry": "B2", "allowed_in": "Raman and infrared", "gruneisen_parameter": 0.8, "slope_cm-1_per_GPa": 0.7, "kinetic_energy_and_motion": "Zn 79%, Ge 16%"}, {"frequency_cm-1": 168, "symmetry": "A1", "allowed_in": "Raman and infrared", "gruneisen_parameter": 0.4, "slope_cm-1_per_GPa": 0.3, "kinetic_energy_and_motion": "Zn 82%"}, {"frequency_cm-1": 182, "symmetry": "A2", "allowed_in": "Raman", "gruneisen_parameter": 0.34, "slope_cm-1_per_GPa": 0.3, "kinetic_energy_and_motion": "Zn 47%, Ge 45%"}, {"frequency_cm-1": 187, "symmetry": "A1", "allowed_in": "Raman and infrared", "gruneisen_parameter": 0.65, "slope_cm-1_per_GPa": 0.7, "kinetic_energy_and_motion": "Ge 68%, Zn 24%"}, {"frequency_cm-1": 188, "symmetry": "B2", "allowed_in": "Raman and infrared", "gruneisen_parameter": 1.24, "slope_cm-1_per_GPa": 1.2, "kinetic_energy_and_motion": "Zn 96%"}, {"frequency_cm-1": 197, "symmetry": "A2", "allowed_in": "Raman", "gruneisen_parameter": 0.82, "slope_cm-1_per_GPa": 0.9, "kinetic_energy_and_motion": "Ge 51%, Zn 44%"}, {"frequency_cm-1": 203, "symmetry": "B1", "allowed_in": "Raman and infrared", "gruneisen_parameter": 1.06, "slope_cm-1_per_GPa": 1.2, "kinetic_energy_and_motion": "Zn 56%, Ge 39%"}, {"frequency_cm-1": 218, "symmetry": "A1", "allowed_in": "Raman and infrared", "gruneisen_parameter": 1.25, "slope_cm-1_per_GPa": 1.5, "kinetic_energy_and_motion": "Zn 52%, Ge 43%"}, {"frequency_cm-1": 233, "symmetry": "B2", "allowed_in": "Raman and infrared", "gruneisen_parameter": 1.16, "slope_cm-1_per_GPa": 1.5, "kinetic_energy_and_motion": "Zn 52%, Ge 44%"}, {"frequency_cm-1": 263, "symmetry": "A2", "allowed_in": "Raman", "gruneisen_parameter": 1.21, "slope_cm-1_per_GPa": 1.7, "kinetic_energy_and_motion": "Ge 57%, Zn 34%"}, {"frequency_cm-1": 264, "symmetry": "B1", "allowed_in": "Raman and infrared", "gruneisen_parameter": 1.14, "slope_cm-1_per_GPa": 1.6, "kinetic_energy_and_motion": "Ge 60%, Zn 32%"}, {"frequency_cm-1": 299, "symmetry": "B2", "allowed_in": "Raman and infrared", "gruneisen_parameter": 1.06, "slope_cm-1_per_GPa": 1.7, "kinetic_energy_and_motion": "Ge 80%"}, {"frequency_cm-1": 300, "symmetry": "A1", "allowed_in": "Raman and infrared", "gruneisen_parameter": 0.9, "slope_cm-1_per_GPa": 1.4, "kinetic_energy_and_motion": "Ge 77%, Zn 18%"}, {"frequency_cm-1": 320, "symmetry": "B2", "allowed_in": "Raman and infrared", "gruneisen_parameter": 1.02, "slope_cm-1_per_GPa": 1.8, "kinetic_energy_and_motion": "Ge 79%"}, {"frequency_cm-1": 329, "symmetry": "A2", "allowed_in": "Raman", "gruneisen_parameter": 0.66, "slope_cm-1_per_GPa": 1.2, "kinetic_energy_and_motion": "Ge 87%"}, {"frequency_cm-1": 333, "symmetry": "B1", "allowed_in": "Raman and infrared", "gruneisen_parameter": 1.12, "slope_cm-1_per_GPa": 2.0, "kinetic_energy_and_motion": "Ge 70%, Zn 23%"}, {"frequency_cm-1": 459, "symmetry": "A2", "allowed_in": "Raman", "gruneisen_parameter": 1.76, "slope_cm-1_per_GPa": 4.3, "kinetic_energy_and_motion": "N 93%"}, {"frequency_cm-1": 467, "symmetry": "B1", "allowed_in": "Raman and infrared", "gruneisen_parameter": 1.57, "slope_cm-1_per_GPa": 4.0, "kinetic_energy_and_motion": "N 90%"}, {"frequency_cm-1": 467, "symmetry": "A1", "allowed_in": "Raman and infrared", "gruneisen_parameter": 1.51, "slope_cm-1_per_GPa": 3.8, "kinetic_energy_and_motion": "N 93%"}, {"frequency_cm-1": 477, "symmetry": "A1", "allowed_in": "Raman and infrared", "gruneisen_parameter": 1.62, "slope_cm-1_per_GPa": 4.2, "kinetic_energy_and_motion": "N 89%"}, {"frequency_cm-1": 496, "symmetry": "B1", "allowed_in": "Raman and infrared", "gruneisen_parameter": 1.47, "slope_cm-1_per_GPa": 3.9, "kinetic_energy_and_motion": "N 90%"}, {"frequency_cm-1": 504, "symmetry": "B2", "allowed_in": "Raman and infrared", "gruneisen_parameter": 1.47, "slope_cm-1_per_GPa": 4.0, "kinetic_energy_and_motion": "N 91%"}, {"frequency_cm-1": 534, "symmetry": "B2", "allowed_in": "Raman and infrared", "gruneisen_parameter": 1.28, "slope_cm-1_per_GPa": 3.7, "kinetic_energy_and_motion": "N 94%"}, {"frequency_cm-1": 539, "symmetry": "A2", "allowed_in": "Raman", "gruneisen_parameter": 1.34, "slope_cm-1_per_GPa": 3.9, "kinetic_energy_and_motion": "N 97%"}, {"frequency_cm-1": 567, "symmetry": "A2", "allowed_in": "Raman", "gruneisen_parameter": 1.52, "slope_cm-1_per_GPa": 4.6, "kinetic_energy_and_motion": "N 90%; stretches Ge–N"}, {"frequency_cm-1": 578, "symmetry": "A1", "allowed_in": "Raman and infrared", "gruneisen_parameter": 1.5, "slope_cm-1_per_GPa": 4.7, "kinetic_energy_and_motion": "N 84%; stretches Ge–N"}, {"frequency_cm-1": 588, "symmetry": "B1", "allowed_in": "Raman and infrared", "gruneisen_parameter": 1.47, "slope_cm-1_per_GPa": 4.7, "kinetic_energy_and_motion": "N 89%; stretches Ge–N"}, {"frequency_cm-1": 605, "symmetry": "B2", "allowed_in": "Raman and infrared", "gruneisen_parameter": 1.35, "slope_cm-1_per_GPa": 4.4, "kinetic_energy_and_motion": "N 86%; stretches Ge–N"}, {"frequency_cm-1": 612, "symmetry": "A1", "allowed_in": "Raman and infrared", "gruneisen_parameter": 1.4, "slope_cm-1_per_GPa": 4.6, "kinetic_energy_and_motion": "N 99%"}, {"frequency_cm-1": 645, "symmetry": "B2", "allowed_in": "Raman and infrared", "gruneisen_parameter": 1.37, "slope_cm-1_per_GPa": 4.8, "kinetic_energy_and_motion": "N 94%; stretches Ge–N"}, {"frequency_cm-1": 652, "symmetry": "A2", "allowed_in": "Raman", "gruneisen_parameter": 1.33, "slope_cm-1_per_GPa": 4.7, "kinetic_energy_and_motion": "N 90%; stretches Ge–N"}, {"frequency_cm-1": 666, "symmetry": "B1", "allowed_in": "Raman and infrared", "gruneisen_parameter": 1.23, "slope_cm-1_per_GPa": 4.4, "kinetic_energy_and_motion": "N 91%; stretches Ge–N"}, {"frequency_cm-1": 719, "symmetry": "A1", "allowed_in": "Raman and infrared", "gruneisen_parameter": 1.3, "slope_cm-1_per_GPa": 5.0, "kinetic_energy_and_motion": "N 91%; stretches Ge–N"}, {"frequency_cm-1": 735, "symmetry": "B1", "allowed_in": "Raman and infrared", "gruneisen_parameter": 1.27, "slope_cm-1_per_GPa": 5.0, "kinetic_energy_and_motion": "N 93%; stretches Ge–N"}, {"frequency_cm-1": 743, "symmetry": "A2", "allowed_in": "Raman", "gruneisen_parameter": 1.24, "slope_cm-1_per_GPa": 5.0, "kinetic_energy_and_motion": "N 93%; stretches Ge–N"}, {"frequency_cm-1": 748, "symmetry": "B2", "allowed_in": "Raman and infrared", "gruneisen_parameter": 1.26, "slope_cm-1_per_GPa": 5.1, "kinetic_energy_and_motion": "N 94%; stretches Ge–N"}, {"frequency_cm-1": 758, "symmetry": "A1", "allowed_in": "Raman and infrared", "gruneisen_parameter": 1.2, "slope_cm-1_per_GPa": 4.9, "kinetic_energy_and_motion": "N 93%; stretches Ge–N"}, {"frequency_cm-1": 774, "symmetry": "B2", "allowed_in": "Raman and infrared", "gruneisen_parameter": 1.17, "slope_cm-1_per_GPa": 4.9, "kinetic_energy_and_motion": "N 100%; stretches Ge–N"}, {"frequency_cm-1": 776, "symmetry": "A2", "allowed_in": "Raman", "gruneisen_parameter": 1.18, "slope_cm-1_per_GPa": 4.9, "kinetic_energy_and_motion": "N 95%; stretches Ge–N"}, {"frequency_cm-1": 785, "symmetry": "B1", "allowed_in": "Raman and infrared", "gruneisen_parameter": 1.14, "slope_cm-1_per_GPa": 4.8, "kinetic_energy_and_motion": "N 95%; stretches Ge–N"}], "bulk_modulus_GPa": 186, "percent_change_of_axes_for_1_percent_of_volume": {"a": 0.33, "b": 0.35, "c": 0.32}}, "ground_state": {"method": "r²SCAN", "program": "dft", "energy_above_hull_meV_per_atom": 0, "magnetic_order": "none"}, "notes_on_the_results": {"notes": ["A separate calculation of its harmonic spectrum, by frozen waves, found no imaginary mode at its own wavevectors."]}, "run_times": {"this_property": ["r²SCAN relaxation in a fixed cell, 6 runs (16 atoms, 200 k-points): from 11 s (1 step) to 20 s (4 steps) on 16 vCPUs (AMD EPYC), summing to 94 s.", "r²SCAN DFPT Γ-point phonons with their ground state, 3 runs (16 atoms, 96 k-points): 38 to 42 s each on 16 vCPUs (AMD EPYC), summing to 2.0 min.", "Together these used 57 vCPU-minutes."]}}